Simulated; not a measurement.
{"formula": "La2HgS4", "space_group": "C2/m", "property": "effective masses", "method": {"name": "r²SCAN+rVV10 without spin–orbit coupling or phonons, as the bare bands' conductivity masses, averaged over each edge's carriers at 300 K", "program": "The DFT code and BoltzTraP2 26.3.1", "known_error": "In our tests against HSE06 with spin–orbit coupling, r²SCAN's mean masses were 8% off for the electrons of 12 semiconductors and 13% off for the holes of nine, which were mostly too light."}, "notes": ["A carrier's mass is the harmonic mean over directions.", "The distance to the next band is the least at one k-point, among the states within 0.1 eV of the edge.", "The remaining notes are on the crystal's structure and ground state.", "The gap in r²SCAN+rVV10 is typically 20 to 30% too narrow, by our tests."], "structure": {"cell": {"a": 16.833, "b": 4.456, "c": 12.308, "beta": 120.86}, "sites": [["La", "4i", 0.1215, 0, 0.4545], ["La", "4i", 0.3345, 0, 0.2007], ["Hg", "4i", 0.3797, 0, 0.8313], ["S", "4i", 0.0776, 0, 0.6494], ["S", "4i", 0.263, 0, 0.379], ["S", "4i", 0.3006, 0, 0.9407], ["S", "4i", 0.4647, 0, 0.7311]], "relaxed_in": "r²SCAN+rVV10", "starting_structure": "a calculated one from the Alexandria database"}, "values": {"electron_mass_mₑ": 1.1, "electron_masses_by_direction_mₑ": {"at 8° from c": 0.68, "along b": 1.1, "at 8° from the normal to the bc plane": 4.9}, "electron_density_of_states_mass_mₑ": 1.6, "effective_density_of_conduction_states_at_300_K_per_cm3": 5.2e+19, "conduction_bottom_at": "Γ", "distance_to_the_next_conduction_band_eV": 0.68, "hole_mass_mₑ": 2.3, "hole_masses_by_direction_mₑ": {"at 6° from a": 1.4, "along b": 2.4, "at 6° from the normal to the ab plane": 4.8}, "hole_density_of_states_mass_mₑ": 5.4, "effective_density_of_valence_states_at_300_K_per_cm3": 3.2e+20, "valence_top_at": "Γ", "distance_to_the_next_valence_band_eV": 0.07}, "ground_state": {"method": "r²SCAN+rVV10", "program": "dft", "energy_above_hull_meV_per_atom": 40, "magnetic_order": "none"}, "run_times": {"this_property": ["r²SCAN+rVV10 single point with band energies, 5 runs (14 atoms, 30 k-points): from 9 s (bands at 43 k-points) to 48 s (bands at 320 k-points) on 16 vCPUs, summing to 2.2 min.", "r²SCAN+rVV10 single point with band energies (14 atoms, 30 k-points, bands at 9 k-points): 22 s on 4 vCPUs (Intel Xeon).", "BoltzTraP2, band interpolation and Boltzmann transport (14 atoms, 7 bands, 568 irreducible k-points): 23 s on 4 vCPUs (AMD EPYC).", "Together these used 38 vCPU-minutes."]}}